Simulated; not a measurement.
{"guest": "O", "face": "Ti₅Si₃(0001)", "about": "O in place of Si, from the face inwards. That bears on whether it gathers at the face of a growing film of Ti5Si3, or is buried in it. The face was cut from the crystal with a = 7.44, c = 5.10 Å, with Si and Ti outermost. In r²SCAN+rVV10 a thinner clean slab has a lower magnetic state, which isn't used.", "method": "Plane-wave PAW DFT in VASP 6.6.1, with its usual datasets at 450 eV. rev-vdW-DF2 made the structures, from the proposals of the learned potential PET-MAD. RPBE, BEEF-vdW and r²SCAN+rVV10 are single points on those, with all lengths scaled to each one's own lattice. The face is an ideal one, in a small cell with no other defect, and energies are electronic unless they say otherwise. The slab is Ti28Si18, 12.8 Å thick with its lowest 16 atoms held, in a cell of 0.48 nm² by 26.3 Å. Its k-mesh is 3×3 for structures and 5×5 for energies, which are extrapolated from a Gaussian smearing of 0.2 eV, and have a dipole correction. The slab's runs have no spin, and each state was tested for a magnet from one start in rev-vdW-DF2. Against rev-vdW-DF2's, lengths are +1.1% in RPBE, +0.2% in BEEF-vdW, +0.0% in r²SCAN+rVV10. The guest is counted from H2O less H2, in the gas, and the atom that it replaces from solid Si, which needn't be in equilibrium with this compound.", "search": "One Si atom was replaced in each of 3 of its planes. At each site, PET-MAD relaxed 32 starts up to 1.5 Å off the site, and DFT the lowest one or two that stayed within 2.4 Å of it and left the other atoms on theirs. Any structure in which whole planes of the film had slid was set aside, even if lower, since these values are for the unfaulted film. The guest may be lower between the atoms, on top of the face, or where a neighbour has filled the site, none of which is sought here, and nor is any barrier.", "known_errors": ["Our check against measurements, mostly quoted ones, had only lone atoms in pure metals, with no halogen and only two on a lattice site. It added the interstitials' zero-point energies. For the deepest H's energy against the enthalpy of solution in the bulk, in 14 cases (H), rev-vdW-DF2 was off by a mean 0.11 eV (24% of their mean size), and by 21% in the changes between them, which met our mark. The first figure is 42% in RPBE, 52% in BEEF-vdW and 23% in r²SCAN+rVV10. For the face's state against the deepest, beside the enthalpy of segregation, in 15 cases (C, S, Si and H), rev-vdW-DF2 was off by a mean 0.29 eV (23% of their mean size), and by 56% in the changes between them, which missed our mark. The first figure is 25% in RPBE, 25% in BEEF-vdW and 30% in r²SCAN+rVV10. Those on a lattice site were off by 0.70 eV (50%) and 0.75 eV (79%), against measurements that we had marked beforehand as weak.", "In random samples, the differences between a case's states and tops moved by a mean 0.01 eV (1% of their mean size) and at most 0.10 eV, in 174 cases, with two more k-points each way in rev-vdW-DF2. Lone atoms' formation energies then moved by a mean 0.01 eV (1% of their mean size) and at most 0.14 eV, in 171 cases. The Bader charges' grid wasn't tested.", "Our DFT code, a second code with its own datasets, differed on the energies between states and tops by a mean 0.02 eV (1% of their mean size) and at most 0.14 eV, in 122 cases, and in r²SCAN+rVV10 by a mean 0.02 eV (1% of their mean size) and at most 0.15 eV, in 122 cases. It didn't repeat the formation energies.", "On lattice sites, a larger slab moved those differences in rev-vdW-DF2 by a mean 0.11 eV (13% of their mean size) and at most 0.53 eV, in 18 cases, and the formation energies by a mean 0.09 eV (5% of their mean size) and at most 0.59 eV, in 20 cases.", "Between the atoms, a larger slab moved those differences in rev-vdW-DF2 by a mean 0.08 eV (4% of their mean size) and at most 0.37 eV, in 9 cases, and the formation energies by a mean 0.05 eV (4% of their mean size) and at most 0.20 eV, in 9 cases.", "With three times the starts, on the same potential, 1 of 119 states and 1 of 15 tops were new or over 0.05 eV lower."], "sites": [{"site_under_the_outermost_atoms_Å": 0.0, "the_guest_lies": "in the site", "formation_energy_eV": {"rev-vdW-DF2": -1.32, "RPBE": -0.68, "BEEF-vdW": -1.14, "r²SCAN+rVV10": -1.23, "range": "0.64 eV, 59% of their mean size", "signs": "agree"}, "energy_over_that_at_5.1_Å_eV": {"rev-vdW-DF2": -2.56, "RPBE": -2.46, "BEEF-vdW": -2.61, "r²SCAN+rVV10": -2.64, "range": "0.18 eV, 7% of their mean size", "signs": "agree"}, "in_rev-vdW-DF2": {"move_off_the_site_Å": 0.78, "height_over_the_clean_face's_outermost_atoms_Å": -0.48, "nearest_neighbours_Å": {"Ti": [2.03, 2.03, 2.17, 2.41, 2.42]}, "bader_charge_e": -1.33, "largest_move_of_a_film_atom_Å": 0.55, "it_and_its_neighbours_Å": "O 0.00 0.00 -0.48; Ti -1.97 0.39 -0.21; Ti 0.65 1.90 -0.21; Ti -0.22 0.39 -2.61; Ti 2.31 -0.32 -1.10; Ti -0.88 -2.16 -1.10"}}, {"site_under_the_outermost_atoms_Å": 2.6, "outcome": "No minimum was found with the guest on that site. DFT's starts ended 2 with whole planes of the film slid sideways."}, {"site_under_the_outermost_atoms_Å": 5.1, "the_guest_lies": "beside or over the vacancy, rather than in it", "formation_energy_eV": {"rev-vdW-DF2": 1.23, "RPBE": 1.78, "BEEF-vdW": 1.47, "r²SCAN+rVV10": 1.41, "range": "0.55 eV, 37% of their mean size", "signs": "agree"}, "in_rev-vdW-DF2": {"move_off_the_site_Å": 0.95, "height_over_the_clean_face's_outermost_atoms_Å": -5.69, "nearest_neighbours_Å": {"Ti": [2.0, 2.0, 2.03]}, "bader_charge_e": -1.31, "largest_move_of_a_film_atom_Å": 0.22, "it_and_its_neighbours_Å": "O 0.00 0.00 -5.69; Ti 0.77 1.77 -5.18; Ti -1.92 0.22 -5.18; Ti -0.18 0.31 -7.69"}}], "doubts": ["Some of these results are doubtful; see the notes after them."], "notes_on_the_results": {"doubts": ["The state at 0.0 Å isn't the lowest that was found. A structure with the guest over 2.4 Å from the site lies 0.44 eV lower, in rev-vdW-DF2 on the structures' mesh, and such structures weren't sought for themselves."]}, "run_times": ["rev-vdW-DF2 single points on a crystal at several volumes in VASP, 2 runs (2 to 16 atoms): 395 to 1,258 s each on 16 vCPUs (AMD EPYC, Intel Xeon).", "RPBE single points on a crystal at several volumes in VASP, 2 runs (2 to 16 atoms): 23 to 595 s each on 16 vCPUs (AMD EPYC).", "BEEF-vdW single points on a crystal at several volumes in VASP, 2 runs (2 to 16 atoms): 395 to 1,285 s each on 16 vCPUs (AMD EPYC, Intel Xeon).", "r²SCAN+rVV10 single points on a crystal at several volumes in VASP, 2 runs (2 to 16 atoms): 367 to 1,272 s each on 16 vCPUs (AMD EPYC, Intel Xeon).", "a search with the learned potential PET-MAD, 4 runs (46 atoms): 36 to 61 s each on 16 vCPUs (AMD EPYC, Intel Xeon).", "rev-vdW-DF2 relaxation of a slab in VASP, with the learned potential PET-MAD choosing the steps, 8 runs (46 atoms): 592 to 2,826 s each on 16 vCPUs (AMD EPYC, Intel Xeon).", "rev-vdW-DF2 single point on a slab in VASP, with Bader's charges by critic2, 4 runs (46 atoms): 485 to 1,177 s each on 16 vCPUs (AMD EPYC, Intel Xeon).", "RPBE, BEEF-vdW and r²SCAN+rVV10 single points on a slab in VASP, 3 runs (46 atoms): 3,725 to 5,883 s each on 16 vCPUs (AMD EPYC, Intel Xeon).", "rev-vdW-DF2 test for spin in VASP, 3 runs (46 atoms): 1,341 to 6,282 s each on 16 vCPUs (AMD EPYC, Intel Xeon).", "rev-vdW-DF2 relaxation of a molecule, and its single points in four functionals, in VASP, 2 runs (2 to 3 atoms): 132 to 209 s each on 16 vCPUs (AMD EPYC)."]}